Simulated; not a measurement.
{"property": "core-level binding energies and their shifts (XPS)", "surface": "bare amorphous InGaZnO₄", "species": "H2S (hydrogen sulfide), after a reaction on the surface. It is split into SH (bonded to the surface's Zn) and H (bonded to the surface's O). Within the adsorbate 1 S–H bond opened.", "series": ["Core levels of the products of the adsorption of the hydrides of Si, P, S and Cl on bare amorphous InGaZnO₄, changing the element"], "slab": "The slab was cut from a glass that the learned potential PET-MAD-S 1.6 quenched from the melt, and that r²SCAN+rVV10 relaxed to zero stress. Its lower part is held, and carries three split water molecules. That potential placed the water, and annealed the slab, and r²SCAN+rVV10 then chose among several forms. Here its cell has 51 O, 12 Zn, 12 In, 12 Ga, 8 H and S in all, on 1.16 nm², which makes 0.86 of the added species per nm². This is one patch of 1.2 nm² of one glass, whose sites differ from each other and from other patches'.", "definition": "A binding energy is the energy that takes one electron out of that atom's core shell, with the other electrons relaxed and the nuclei held, as in the main line of an X-ray photoelectron spectrum (XPS). It counts from the clean face's vacuum level, with the substrate's own lines held where they are on the clean face, as spectra are aligned in practice. A measured spectrum counts from the sample's Fermi level, and so lies several eV lower, so it's the distances between the lines here, the substrate's included, that compare with one. A shift is this line less the other, so that a positive one is a higher binding energy. Its initial-state part is the change in the depth of the shell's Kohn–Sham level without a hole, and its final-state part is the rest, which is negative where the hole is better screened. Satellites, multiplets and vibrations are left out.", "method": "Plane-wave PAW DFT in VASP 6.6.1, in r²SCAN, HSE06 and PBEsol, all on that one structure, with a cutoff of 450 eV, real-space projectors, Gaussian smearing of 0.05 eV, the Γ point, and the Coulomb kernel cut off across the vacuum. The PAW files are O, Zn, In_d, Ga_d, H and S_GW. Each energy is the difference of two self-consistent total energies, with and without the hole (ΔSCF). The hole is spherical and has no spin, and the rest of the core is frozen. The runs have no spin. The electron leaves the slab. Our own classical correction turns the thin slab, with a hole in every cell, into a thick solid with one hole. It treats the hole as a charge in a layered dielectric (after Komsa and Pasquarello, Phys. Rev. Lett. 110, 095505, 2013), whose permittivity is the slab's own answer to a field in r²SCAN. With a hole the bands' fillings are held, with few or no empty bands, so VASP's warnings of too few bands and of their order are expected. The energy is minimised until a step gains under 3 meV, or for at most 16 steps (twice, if those still gain over 30), in PBEsol from the ground state's orbitals, and then in each other functional from the last one's. That aims at the state which grows out of the ground state, though where the hole pulls an empty level down, electrons can drift into it. Charges are Bader's, from critic2, and count the hole's own. They're only a rough guide to a shift, since a hole makes its atom's basin swell, and the border between two atoms of one element moves easily. So a species' gain of Bader electrons overstates what the hole draws from the slab, most of all where its atom is bonded to the surface. A bond here is a distance within about 0.4 Å of the sum of two covalent radii.", "scale": "The calculation gives only differences, so each functional is made to match one measured line of each element, which no shift depends on: S 2p3/2 at 170.2 eV in H2S gas (as given by Jolly, 1980); Zn 2p3/2 at 1021.8 eV from the Fermi level in zinc (as given by the X-Ray Data Booklet), with HSE06 made to match r²SCAN on ZnMe2 gas instead; O 1s at 539.9 eV in H2O gas (as given by Ozaki et al., 2016); Ga 2p3/2 at 1116.4 eV from the Fermi level in gallium (as given by the X-Ray Data Booklet), with HSE06 made to match r²SCAN on GaMe3 gas instead; In 3d5/2 at 443.9 eV from the Fermi level in indium (as given by the X-Ray Data Booklet), with HSE06 made to match r²SCAN on InMe3 gas instead. ", "known_errors": "Our lab check was on OH, water and small molecules on oxides, half of them on TiO₂. r²SCAN missed 14 measured shifts between two lines of one element in one sample by 0.30 eV on average, or 11% of their mean size (HSE06 by 0.31 eV and PBEsol by 0.29 eV), and by 1.1 at most, and had the right sign in 14 of the 14 of 0.2 eV or more. It missed 4 distances between lines of unlike elements by 0.34 eV on average, or 0.16% (HSE06 by 0.26 eV and PBEsol by 0.53 eV), and by 0.5 at most. That met our own marks. It had no case like this one, with such a species on this sort of substrate, so these values' errors may be larger. The scale of Zn, Ga and In is set in a metallic crystal, and carries over to other materials less well. On such scales r²SCAN's binding energies of gases were off from measurements by -0.1 to +0.1 eV for Sn, -1.2 to -0.3 eV for Ti, -1.1 to -0.3 eV for Cr, +0.3 to +0.4 eV for Fe and +0.2 to +0.9 eV for Co (at most 0.3%), and no other element was tested. A distance between such a line and another element's has that error too, and shifts between like compounds should be surer. On the molecules by which we chose the PAW files, r²SCAN's shifts differed on average from those of all-electron PySCF, whose whole core relaxes, by 0.29 eV for S (6%; 6 molecules; 0.05 eV in the final-state part alone), 0.14 eV for Zn (6%; 3 molecules; 0.29 eV in the final-state part alone), 0.03 eV for O (2%; 8 molecules; 0.05 eV in the final-state part alone), 0.04 eV for Ga (2%; 4 molecules; 0.29 eV in the final-state part alone) and 0.04 eV for In (2%; 3 molecules; 0.08 eV in the final-state part alone). In tests on a few insulators and semiconductors, a line moved by 0.03 eV on average and 0.16 at most with the holes twice as far apart, at the same coverage (21 holes, in PBEsol); by 0.03 eV on average and 0.10 at most with a thicker slab (9 holes, in PBEsol); by 0.01 eV on average and 0.08 at most with a finer k-mesh (15 holes, in PBEsol); by 0.03 eV on average and 0.13 at most with a cutoff of 600 eV and exact projectors (9 holes, in r²SCAN). Between our thin slabs of one compound, the distance of the substrate's own lines from each other varies by up to about 0.4 eV (0.7 in SrTiO₃). No shift of a surface species from a free molecule was checked against measurements, and such a one also has the error of the face's vacuum level. The lines are for this coverage, and include the field of the species in the other cells. In three PBEsol tests outside metals, a quarter of the coverage moved a line by 0.14 to 0.37 eV, or 14 to 27% of the species' change to the vacuum level. A line also depends on its structure: bonds 0.02 Å shorter moved one molecule's Hf 4f by 0.22 eV.", "substrate": {"about": "Its own lines are of a hole on one atom near the clean slab's middle, which is only 5 Å under its outermost atoms, moved by their initial-state shifts to the mean of that element's atoms there.", "binding_energy_eV": {"In 3d5/2": {"r²SCAN": 450.38, "HSE06": 450.5, "PBEsol": 450.19}, "Ga 2p3/2": {"r²SCAN": 1123.01, "HSE06": 1123.15, "PBEsol": 1122.76}, "Zn 2p3/2": {"r²SCAN": 1027.16, "HSE06": 1027.3, "PBEsol": 1027.0}, "O 1s": {"r²SCAN": 536.04, "HSE06": 536.05, "PBEsol": 536.09}}, "standard_deviation_of_those_atoms'_levels_in_r²SCAN_eV": {"In": 0.25, "Ga": 0.2, "Zn": 0.23, "O": 0.27}, "electronic_permittivity_in_the_slab's_middle_in_r²SCAN": 4.2, "change_of_the_vacuum_level_from_the_clean_face's_in_r²SCAN_eV": -0.67}, "lines": [{"line": "S 2p3/2", "atom": "S1", "which_is": "S in SH, bonded to H, and to 2 Zn of the surface", "atoms_like_it_with_itself": 1, "bond_lengths_ang": {"H": [1.34], "surface Zn": [2.33, 2.42]}, "height_over_the_clean_face's_outermost_heavy_atom_ang": 0.5, "binding_energy_eV": {"r²SCAN": 168.63, "HSE06": 168.67, "PBEsol": 168.64}, "shifts": [{"from": "free H2S's S bonded to 2 H", "eV": {"r²SCAN": -1.57, "HSE06": -1.53, "PBEsol": -1.56}, "initial-state_part_in_r²SCAN_eV": 0.83, "final-state_part_in_r²SCAN_eV": -2.4}], "in_r²SCAN": {"bader_charge_without_and_with_the_hole_e": [-0.38, -0.28], "species'_gain_of_bader_electrons_with_the_hole": 0.39, "correction_for_the_hole's_images_already_included_eV": 2.79}}, {"line": "Zn 2p3/2", "atom": "Zn2", "which_is": "surface Zn bonded to 3 O, and to S of the species", "atoms_like_it_with_itself": 2, "bond_lengths_ang": {"O": [1.9, 2.01, 2.06], "species S": [2.33]}, "height_over_the_clean_face's_outermost_heavy_atom_ang": -1.5, "binding_energy_eV": {"r²SCAN": 1027.43, "HSE06": 1027.54, "PBEsol": 1027.31}, "shifts": [{"from": "the substrate's own line", "eV": {"r²SCAN": 0.27, "HSE06": 0.24, "PBEsol": 0.31}, "initial-state_part_in_r²SCAN_eV": 0.31, "final-state_part_in_r²SCAN_eV": -0.04}], "in_r²SCAN": {"bader_charge_without_and_with_the_hole_e": [1.21, 1.77], "correction_for_the_hole's_images_already_included_eV": 2.59}}, {"line": "O 1s", "atom": "O3", "which_is": "surface O bonded to H and 2 Ga", "atoms_like_it_with_itself": 1, "bond_lengths_ang": {"H": [0.96], "Ga": [1.94, 1.96]}, "height_over_the_clean_face's_outermost_heavy_atom_ang": -0.4, "binding_energy_eV": {"r²SCAN": 539.32, "HSE06": 539.4, "PBEsol": 539.21}, "shifts": [{"from": "the substrate's own line", "eV": {"r²SCAN": 3.29, "HSE06": 3.36, "PBEsol": 3.13}, "initial-state_part_in_r²SCAN_eV": 2.08, "final-state_part_in_r²SCAN_eV": 1.21}], "in_r²SCAN": {"bader_charge_without_and_with_the_hole_e": [-1.3, null], "correction_for_the_hole's_images_already_included_eV": 2.69}}], "agreement_of_the_functionals": {"shifts_whose_sign_they_agree_on": 3, "shifts_whose_sign_they_disagree_on": 0, "their_mean_span": "0.11 eV, or 7% of the shifts' mean size"}, "clean_face's_top_atoms'_binding_energies_in_r²SCAN_eV": ["Zn bonded to 3 O, 3.0 Å deep: 1027.48", "Zn bonded to 3 O, 1.9 Å deep: 1028.13", "O bonded to Ga and In, 0.0 Å deep: 535.19", "O bonded to 2 Ga and Zn, 3.1 Å deep: 536.43", "O bonded to Zn and 2 Ga, 0.9 Å deep: 537.14", "O bonded to Ga, Zn and In, 2.0 Å deep: 536.06", "O bonded to Ga, Zn and In, 2.1 Å deep: 536.50", "O bonded to 3 Ga, 2.8 Å deep: 535.98", "O bonded to 3 Ga, 1.5 Å deep: 537.15", "O bonded to 2 Ga, 0.4 Å deep: 535.70"], "structure": {"about": "In Å, with z along the outward normal. The atoms with lines are numbered, and the rest of the species and the slab's nearest atoms follow.", "cell_ang": [[10.829, 0.0, 0.0], [0.318, 10.751, 0.0], [0.0, 0.0, 23.0]], "atoms": ["S1 0.00 0.00 0.00", "Zn2 -0.79 1.00 -1.95", "O3 -2.82 -2.01 -0.87", "H 0.84 1.01 0.28", "H -2.76 -1.75 0.06", "O -0.53 2.81 -2.45", "Ga -1.53 -3.11 -1.82", "Ga -3.21 -0.87 -2.41", "O -2.70 0.83 -2.55", "O 0.43 -0.26 -3.03", "Zn 1.27 -1.40 -1.50", "O -1.98 -2.05 -3.21", "O -4.50 -1.50 -3.55", "O 0.23 -3.01 -1.33", "In 0.73 2.88 -4.19", "Ga -0.01 -0.59 -4.77", "Zn 2.43 0.51 -2.85", "Ga -1.61 4.26 -2.79", "O -1.34 -4.93 -1.97", "O 0.04 1.19 -5.32", "O 2.30 2.37 -2.83"]}, "run_times": ["the ground state of a slab in VASP, in PBEsol and then r²SCAN and then HSE06, with its answer to a field (96 atoms): 1,389 s on 16 vCPUs (AMD EPYC).", "a core hole of a slab in VASP, in PBEsol and then r²SCAN and then HSE06, 3 runs (96 atoms): 705 to 943 s each on 16 vCPUs (AMD EPYC)."]}